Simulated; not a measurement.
{"material": "amorphous SiO₂/largely crystalline HfO₂ with an oxide layer of 75% Tl and 25% Ti", "family": "dipole layers between amorphous silica and largely crystalline hafnia", "design": {"dopant": "Tl", "codopant": "Ti", "share": 25}, "added_cations_1e14_per_cm2": {"Ti": 1.81, "Tl": 5.44}, "method": "Learned potentials made this structure. NEP89 quenched the two films, and PET-MAD relaxed them, and then, with every mass set to 25 u, melted the middle of the stack at 5000 K, held it at 3200 K for 4.5 ps, cooled it to 1400 K in 9 ps and then to 100 K, and relaxed it. r²SCAN at 500 eV (PAW, Γ point, dipole correction) then relaxed it for up to 12 steps, towards 0.12 eV/Å. Atoms tagged 0 stayed where the potentials put them, and those tagged 2 moved as one body. The undoped stacks' and crystalline oxides' values were calculated beforehand in the DFT code, with the same PAW files. A threshold shift is the vacuum step of a blank, which is the same stack with a layer of HfO₂, less this stack's.", "check_against_measurements": "This method missed its check: for six elements, differences between mean shifts were 0.32 V off, where 0.25 was allowed and predicting no change gives 0.44. That supports a large change's direction, and not its size. The other quantities are unchecked. Measured with Ti alone, in other stacks: about +0.25 V for 1 nm of its oxide (Maeng et al., Applied Physics Letters 96, 082905, 2010). No measured shift was compared for Tl.", "limits": "There is no silicon channel, gate metal or fixed charge, and the layer was put at the interface by hand. The potentials have no explicit long-range electrostatics. PET-MAD's energies favour large dipoles more than r²SCAN's do, so it probably exaggerates differences between layers. The slab's free faces can set its gap. The melt's height is fixed by an assumed volume for each oxide, which the added thickness mostly repeats.", "note": "This is one small glass. Its step scatters from glass to glass by 0.6 to 1.2 V, depending on the layer, so only the mean of many is a prediction. A state's shares are as the DFT code divides it among the atoms, and another division would give other shares.", "zero_of_the_shifts": "The blank only adds HfO₂ to HfO₂, which should shift nothing, yet its vacuum step lies 0.26 ± 0.05 V from that of the stack with no layer, for an unknown cause. So the zero of these shifts is unsure by about that much, and those from the blank were mostly more negative than the measured ones.", "threshold_shift_of_all_cells_V": {"mean": -0.962, "standard_error": 0.072, "cells": 125, "mean_from_the_stack_with_no_layer": -0.69}, "r2SCAN": {"vacuum_step_hafnia_less_silica_eV": -0.366, "slab_gap_eV": 3.385, "highest_filled_state_shares": {"O": 0.7, "Si": 0.03, "Hf": 0.02, "Tl": 0.24, "Ti": 0.01}, "lowest_empty_state_shares": {"O": 0.23, "Si": 0.0, "Hf": 0.06, "Tl": 0.01, "Ti": 0.71}, "threshold_shift_V": -1.539, "largest_force_left_eV_per_angstrom": 0.112, "dopants": {"Ti": {"effective_coordination_number": 4.74, "oxygen_bond_angstrom": 1.883, "share_of_its_oxygens_on_Si": 0.22, "share_of_its_oxygens_on_Hf": 0.67}, "Tl": {"effective_coordination_number": 3.26, "oxygen_bond_angstrom": 2.597, "share_of_its_oxygens_on_Si": 0.91, "share_of_its_oxygens_on_Hf": 0.18}}, "Si_O_Si_bridges": 44, "oxygens_on_one_Si": 9, "O_O_bonds": 0}, "structure_from_the_learned_potentials": {"cell_angstrom": [10.5, 10.5, 29.0], "elements": "O O O O O Si O Si O O O O Si O Si O Si O Si O O O O Si O Si Si Si O Si O O O Si O Si Si O Si Si O O Si O O Si O Si O O O O O O O Si Si O O O O Si O O O O O O Si O O Si O Hf O O O O Hf Hf O O Hf O O Hf O O Hf O Hf O O O O O Hf O Hf O O O O O O O Hf O O O Hf Hf Hf O O Hf O Hf Hf O O O Hf Hf Hf O O O O O O Hf Hf Hf O O Hf O O O O O O Hf Tl Ti O O Tl Tl Ti O O Tl O Tl Tl O O", "tags": "000101110101011001100000000101101110000000101101110011000101111110111101122221211211221121212222121122221221211221121212221111222112111211111212111111111111111", "positions_angstrom": [[1.98, 3.914, 7.853], [7.871, 2.614, 7.97], [5.545, 5.747, 6.474], [3.855, 7.702, 12.212], [4.013, 0.08, 5.894], [1.761, 2.085, 11.528], [3.911, 5.564, 10.313], [1.025, 4.956, 11.365], [9.98, 6.447, 5.093], [0.301, 2.096, 12.3], [4.756, 4.007, 8.242], [9.509, 7.722, 16.393], [0.583, 4.335, 8.582], [7.245, 9.672, 9.627], [4.203, 9.023, 11.303], [0.914, 9.46, 8.832], [7.845, 2.907, 6.355], [1.882, 3.63, 11.075], [2.084, 10.435, 9.416], [8.814, 4.104, 5.834], [8.344, 1.584, 5.52], [6.611, 7.559, 8.152], [1.002, 4.284, 5.439], [5.262, 9.753, 6.51], [1.362, 9.98, 6.318], [8.335, 0.04, 6.042], [10.143, 5.045, 5.933], [8.189, 8.641, 16.387], [5.351, 8.254, 5.887], [4.998, 4.017, 13.775], [3.103, 1.629, 12.25], [2.798, 0.661, 8.146], [10.288, 4.661, 12.364], [7.507, 0.322, 10.786], [1.451, 1.093, 10.292], [9.176, 7.733, 5.731], [5.084, 4.227, 6.673], [10.095, 8.07, 7.028], [2.203, 3.553, 6.264], [0.196, 9.522, 7.383], [6.27, 3.27, 6.105], [4.989, 9.603, 8.098], [4.776, 1.732, 11.695], [9.394, 0.018, 7.297], [7.958, 10.203, 12.185], [4.954, 4.231, 9.86], [2.123, 1.965, 5.96], [3.554, 6.135, 11.825], [8.732, 1.068, 9.982], [6.406, 4.687, 10.206], [6.756, 10.362, 6.382], [8.835, 9.25, 5.113], [4.712, 10.341, 12.047], [5.237, 8.246, 10.301], [10.26, 2.956, 8.755], [2.582, 0.539, 6.547], [6.294, 7.138, 6.604], [2.958, 9.411, 10.308], [7.734, 7.048, 5.923], [4.213, 5.103, 12.838], [8.805, 3.425, 10.742], [9.506, 3.179, 12.224], [8.565, 2.794, 13.412], [1.925, 6.129, 11.981], [6.246, 1.336, 10.926], [10.331, 5.324, 7.535], [4.38, 2.874, 10.534], [0.642, 5.366, 9.835], [8.804, 2.532, 9.345], [5.34, 2.623, 13.003], [3.7, 4.014, 5.856], [6.065, 8.8, 9.049], [5.506, 6.193, 16.782], [1.86, 7.223, 22.38], [5.357, 0.54, 23.907], [0.109, 0.854, 22.081], [5.356, 3.347, 23.845], [9.237, 4.67, 19.171], [8.86, 1.973, 22.375], [5.337, 1.015, 18.735], [10.413, 2.102, 18.294], [1.857, 0.541, 23.902], [3.635, 3.602, 19.813], [6.926, 10.407, 18.367], [5.361, 8.6, 23.853], [5.361, 7.224, 22.384], [3.94, 2.51, 18.125], [8.906, 10.024, 19.87], [3.61, 9.889, 23.479], [7.558, 8.068, 17.871], [0.111, 9.891, 23.477], [3.63, 10.423, 18.244], [3.609, 0.855, 22.087], [8.86, 5.788, 23.905], [5.355, 5.787, 23.907], [7.114, 8.632, 21.902], [1.75, 0.894, 18.353], [0.109, 6.107, 22.085], [8.836, 0.73, 18.244], [8.194, 5.472, 16.369], [1.858, 5.787, 23.9], [3.609, 6.108, 22.085], [1.856, 3.348, 23.84], [7.109, 6.108, 22.092], [4.024, 3.707, 15.028], [3.603, 3.377, 21.89], [0.107, 4.636, 23.469], [1.829, 9.941, 19.972], [0.109, 8.628, 21.899], [7.047, 5.603, 18.772], [0.077, 3.365, 19.807], [3.606, 4.637, 23.471], [5.358, 1.973, 22.378], [1.913, 1.991, 16.626], [1.746, 4.655, 19.771], [7.111, 9.89, 23.483], [5.299, 4.727, 20.052], [1.858, 1.972, 22.371], [7.114, 8.907, 19.779], [1.863, 8.598, 23.848], [8.858, 3.349, 23.844], [0.104, 3.378, 21.886], [2.036, 6.226, 18.534], [2.943, 3.634, 16.635], [0.144, 8.781, 19.75], [8.801, 2.342, 20.301], [7.108, 3.382, 21.892], [7.11, 0.858, 22.093], [8.861, 8.6, 23.857], [7.083, 2.408, 18.262], [3.719, 4.959, 18.208], [7.108, 4.638, 23.476], [7.229, 3.745, 19.716], [3.587, 8.924, 19.774], [8.789, 7.487, 20.154], [8.864, 0.541, 23.904], [8.858, 6.432, 18.116], [0.186, 10.105, 18.09], [5.478, 7.471, 20.091], [1.582, 5.147, 16.793], [1.926, 2.138, 20.088], [3.618, 8.631, 21.897], [1.927, 7.453, 20.292], [8.861, 7.227, 22.385], [2.862, 6.918, 8.398], [6.749, 6.151, 15.552], [3.625, 7.478, 18.336], [7.172, 8.018, 15.253], [7.547, 6.085, 11.523], [9.182, 3.169, 15.702], [5.254, 6.126, 18.69], [8.5, 10.233, 16.406], [0.259, 7.172, 18.451], [0.843, 6.962, 15.036], [5.312, 2.24, 20.3], [6.398, 0.148, 14.144], [9.887, 10.427, 13.525], [5.311, 10.006, 20.158], [6.296, 4.88, 14.263]]}, "structure_after_r2SCAN": {"cell_angstrom": [10.5, 10.5, 29.0], "elements": "O O O O O Si O Si O O O O Si O Si O Si O Si O O O O Si O Si Si Si O Si O O O Si O Si Si O Si Si O O Si O O Si O Si O O O O O O O Si Si O O O O Si O O O O O O Si O O Si O Hf O O O O Hf Hf O O Hf O O Hf O O Hf O Hf O O O O O Hf O Hf O O O O O O O Hf O O O Hf Hf Hf O O Hf O Hf Hf O O O Hf Hf Hf O O O O O O Hf Hf Hf O O Hf O O O O O O Hf Tl Ti O O Tl Tl Ti O O Tl O Tl Tl O O", "tags": "000101110101011001100000000101101110000000101101110011000101111110111101122221211211221121212222121122221221211221121212221111222112111211111212111111111111111", "positions_angstrom": [[1.98, 3.914, 7.853], [7.871, 2.614, 7.97], [5.545, 5.747, 6.474], [3.888, 7.604, 12.2], [4.013, 0.08, 5.894], [1.764, 2.016, 11.547], [3.954, 5.455, 10.365], [1.035, 4.883, 11.383], [9.98, 6.447, 5.093], [0.32, 2.012, 12.34], [4.756, 4.007, 8.242], [9.706, 7.194, 16.381], [0.583, 4.335, 8.582], [7.289, 9.591, 9.62], [4.199, 8.949, 11.31], [0.914, 9.46, 8.832], [7.845, 2.907, 6.355], [1.885, 3.557, 11.082], [2.096, 10.413, 9.417], [8.814, 4.104, 5.834], [8.344, 1.584, 5.52], [6.611, 7.559, 8.152], [1.002, 4.284, 5.439], [5.262, 9.753, 6.51], [1.362, 9.98, 6.318], [8.335, 0.04, 6.042], [10.143, 5.045, 5.933], [8.416, 8.156, 16.403], [5.351, 8.254, 5.887], [5.049, 3.843, 13.764], [3.115, 1.542, 12.237], [2.798, 0.661, 8.146], [10.311, 4.576, 12.388], [7.548, 0.262, 10.75], [1.436, 1.05, 10.298], [9.176, 7.733, 5.731], [5.084, 4.227, 6.673], [10.095, 8.07, 7.028], [2.203, 3.553, 6.264], [0.196, 9.522, 7.383], [6.27, 3.27, 6.105], [4.989, 9.603, 8.098], [4.788, 1.604, 11.667], [9.394, 0.018, 7.297], [8.03, 10.161, 12.152], [4.965, 4.124, 9.872], [2.123, 1.965, 5.96], [3.588, 6.02, 11.875], [8.745, 1.024, 9.927], [6.427, 4.545, 10.239], [6.756, 10.362, 6.382], [8.835, 9.25, 5.113], [4.728, 10.26, 12.056], [5.221, 8.21, 10.275], [10.26, 2.956, 8.755], [2.582, 0.539, 6.547], [6.294, 7.138, 6.604], [2.958, 9.375, 10.316], [7.734, 7.048, 5.923], [4.207, 4.972, 12.906], [8.831, 3.346, 10.776], [9.524, 3.09, 12.27], [8.556, 2.718, 13.433], [1.958, 6.038, 12.001], [6.245, 1.212, 10.862], [10.331, 5.324, 7.535], [4.385, 2.742, 10.487], [0.657, 5.332, 9.859], [8.81, 2.512, 9.349], [5.391, 2.482, 12.943], [3.7, 4.014, 5.856], [6.062, 8.788, 9.046], [5.707, 5.738, 16.819], [2.09, 6.648, 22.382], [5.588, -0.035, 23.909], [0.34, 0.278, 22.083], [5.587, 2.772, 23.847], [9.471, 4.108, 19.143], [9.091, 1.398, 22.376], [5.558, 0.462, 18.732], [10.668, 1.562, 18.28], [2.088, -0.035, 23.904], [3.87, 3.038, 19.819], [7.19, 9.896, 18.417], [5.592, 8.025, 23.855], [5.591, 6.649, 22.386], [4.203, 1.98, 18.114], [9.15, 9.455, 19.908], [3.841, 9.314, 23.481], [7.789, 7.554, 17.874], [0.342, 9.316, 23.479], [3.854, 9.865, 18.253], [3.84, 0.279, 22.089], [9.09, 5.212, 23.906], [5.585, 5.211, 23.909], [7.344, 8.057, 21.904], [1.972, 0.328, 18.352], [0.34, 5.531, 22.087], [9.098, 0.193, 18.304], [8.349, 4.972, 16.346], [2.088, 5.212, 23.902], [3.84, 5.532, 22.086], [2.086, 2.772, 23.842], [7.339, 5.533, 22.094], [4.158, 3.426, 15.037], [3.833, 2.802, 21.892], [0.337, 4.061, 23.471], [2.051, 9.384, 19.979], [0.34, 8.052, 21.901], [7.27, 5.045, 18.772], [0.308, 2.815, 19.805], [3.836, 4.062, 23.473], [5.589, 1.397, 22.38], [2.197, 1.401, 16.624], [1.978, 4.096, 19.815], [7.341, 9.315, 23.485], [5.522, 4.174, 20.064], [2.089, 1.397, 22.373], [7.346, 8.369, 19.798], [2.093, 8.023, 23.85], [9.089, 2.773, 23.845], [0.335, 2.803, 21.888], [2.238, 5.658, 18.57], [3.13, 3.098, 16.657], [0.373, 8.214, 19.762], [9.028, 1.757, 20.272], [7.338, 2.806, 21.894], [7.34, 0.283, 22.095], [9.092, 8.024, 23.858], [7.269, 1.913, 18.239], [3.924, 4.411, 18.218], [7.338, 4.062, 23.478], [7.452, 3.192, 19.714], [3.811, 8.371, 19.778], [9.012, 6.913, 20.146], [9.095, -0.034, 23.906], [9.067, 5.89, 18.121], [0.404, 9.545, 18.106], [5.712, 6.914, 20.096], [1.717, 4.542, 16.873], [2.159, 1.579, 20.075], [3.849, 8.055, 21.899], [2.137, 6.895, 20.301], [9.091, 6.651, 22.387], [2.909, 6.871, 8.468], [6.928, 5.768, 15.573], [3.821, 6.918, 18.362], [7.359, 7.609, 15.269], [7.565, 5.929, 11.602], [8.996, 2.644, 15.793], [5.467, 5.575, 18.71], [8.742, 9.742, 16.427], [0.474, 6.622, 18.443], [1.067, 6.377, 15.133], [5.54, 1.674, 20.304], [6.591, 0.046, 14.137], [10.058, 10.146, 13.41], [5.535, 9.45, 20.156], [6.386, 4.666, 14.174]]}, "run_times": ["melt and quench of 2 cells with the learned potential PET-MAD, 64 runs (159 atoms): 1,997 to 5,311 s each on 4 vCPUs (AMD EPYC, Intel Xeon).", "r²SCAN relaxation, 125 runs (159 atoms): 112 to 1,273 s each on 16 vCPUs (AMD EPYC, Intel Xeon).", "HSE06 single point, 4 runs (159 atoms): 459 to 720 s each on 16 vCPUs (AMD EPYC)."]}